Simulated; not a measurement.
{"formula": "CrN", "space_group": "Pmmn", "property": "the optical frequencies, with the atoms that move in each", "method": {"name": "lattice dynamics at Γ, starting from the crystal as relaxed in vdW-DF2", "program": "VASP 6.6.1", "run_in": "vdW-DF2", "as_run": ["VASP calculated the vibrations at Γ from displacements in vdW-DF2, for the relaxed crystal, in its magnetic order."], "in_general": "The harmonic frequencies at the zone centre of the primitive cell are calculated in the ground state's own method and magnetic order, for a metal or an insulator. They leave out the longitudinal shift, anharmonicity and the rest of the zone, so they can't show that a crystal is stable. Against 15 or more crystals' measurements, r²SCAN's and HSE06's highest frequency was typically 2 or 3% off, more if soft. Our DFT code gives the force constants, or VASP the forces on displaced atoms, from which our own scripts take them. The scripts impose the crystal's symmetry and the acoustic sum rule, and find the modes."}, "notes": ["VASP calculated the vibrations at Γ from displacements in vdW-DF2, for the relaxed crystal, in its magnetic order."], "structure": {"origin_choice": 2, "cell": {"a": 3.049, "b": 4.215, "c": 2.94}, "sites": [["Cr", "2a", 0.25, 0.25, 0.2143], ["N", "2b", 0.25, 0.75, 0.2741]], "relaxed_in": "vdW-DF2", "starting_structure": "a measured one from the Crystallography Open Database"}, "values": {"lowest_optical_vibration_at_Γ_in_cm⁻¹": 152, "highest_vibration_at_Γ_without_the_longitudinal_shift_in_cm⁻¹": 495}, "notes_on_the_results": {"notes": ["Optical vibrations at Γ in cm⁻¹, each with the element that has the largest share of its kinetic energy: 152 (79% N), 196 (100% Cr), 197 (96% Cr), 260 (100% Cr), 291 (79% N), 346 (100% N), 357 (79% N), 416 (96% N), 495 (100% N).", "Each element's frequency in cm⁻¹, if one of its atoms moved in every primitive cell, all in step, with the other atoms held, as a root mean square over sites and directions: Cr 183 and N 345. That leaves out the forces between an atom and its own copies, the nearest 2.9 Å away, so an atom that moved alone could be far faster. The root mean square of all the frequencies at Γ, with the three acoustic ones as zero, is 276 cm⁻¹."]}, "run_times": {"this_calculation": ["VASP, vdW-DF2 forces in one displaced cell for Γ phonons, 6 runs (8 atoms, 1,188 k-points, spin-polarised): 5.4 to 22 min each on 16 vCPUs (AMD EPYC), summing to 65 min."]}}